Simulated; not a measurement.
{"formula": "CsAgTe2", "space_group": "C2/m", "property": "orbital make-up of the electronic states", "method": {"name": "r²SCAN+rVV10, with Löwdin's projections of the states", "program": "our DFT code", "known_error": "In our tests on 61 crystals, our DFT code and VASP agreed within 0.05 eV on a centre and 1 point on a share nine times in ten, but another choice of orbitals often changes a share by 10 to 60% of itself, and typically moves a centre by 0.1 eV, or by 0.3 for an early metal's d and 0.7 for a metal's p."}, "notes": ["Our DFT code projects the states on free atoms' orbitals, made orthogonal by Löwdin's method, and our own script averages over energy, so counts and shares are approximate.", "A shell's centre is the mean energy of the middle 80% of its filled states, over all its element's atoms, and its marks are the means around their 10% and 90% points. Its count includes its share of the bonds, so a formally empty shell has one too.", "Energies are from the valence-band top, and states are counted down to −12 eV, or −17 for Cs 5p, Te 5s and Te 5p. A shell may have gaps between its marks, so its centre is a mean and needn't be a level. Weight in a distant band can pull a mark far out, and the centre too.", "The shares of the highest filled and the lowest empty state are means over any states that are degenerate with them. Those within 0.3 eV can differ, since a flatter band nearby can outweigh that state.", "The rest of the states lies in shells that aren't named, such as most elements' outer s, or in no orbital, as between the atoms. Most metals' empty p shells aren't projected on, so their neighbours' counts and shares take in part of that weight.", "The empty d shell of Cs isn't projected on, so the other atoms' shares take in part of that weight.", "These states are calculated without spin–orbit coupling, which would split Cs 5p and Te 5p.", "The remaining notes are on the crystal's structure and ground state.", "r²SCAN+rVV10 puts Cu's and Ag's filled d levels too high, so such a compound's gap is typically 0.6 to 1.1 eV too narrow, and can close.", "With spin–orbit coupling a gap in r²SCAN+rVV10 is usually too narrow, so it needn't be nearer the real one than the gap without."], "values": {"filled_shells": {"Cs 5p": {"electrons_per_atom": 6.0, "centre_eV": -8.98, "lower_mark_eV": -9.1, "upper_mark_eV": -8.8}, "Ag 4d": {"electrons_per_atom": 9.9, "centre_eV": -4.35, "lower_mark_eV": -5.1, "upper_mark_eV": -3.0}, "Te 5s": {"electrons_per_atom": 1.8, "centre_eV": -11.24, "lower_mark_eV": -12.4, "upper_mark_eV": -7.9}, "Te 5p": {"electrons_per_atom": 4.6, "centre_eV": -2.57, "lower_mark_eV": -5.3, "upper_mark_eV": -0.7}}, "shares_within_0.3_eV_of_the_valence_band_top_percent": {"Te 5p": 86, "Ag 4d": 10, "the rest": 4}, "shares_within_0.3_eV_of_the_conduction_band_bottom_percent": {"Te 5p": 77, "Te 5s": 9, "Ag 4d": 2, "the rest": 12}, "shares_of_the_highest_filled_state_percent": {"Te 5p": 88, "Ag 4d": 8, "the rest": 4}, "shares_of_the_lowest_empty_state_percent": {"Te 5p": 72, "Te 5s": 12, "Ag 4d": 2, "the rest": 15}}, "structure": {"cell": {"a": 10.73, "b": 7.267, "c": 7.527, "beta": 96.12}, "sites": [["Cs", "4i", 0.2197, 0, 0.6982], ["Ag", "4g", 0, 0.2998, 0], ["Te", "4i", 0.1319, 0, 0.179], ["Te", "4i", 0.3929, 0, 0.2716]], "relaxed_in": "r²SCAN+rVV10", "starting_structure": "a calculated one from the Alexandria database"}, "ground_state": {"method": "r²SCAN+rVV10", "program": "our DFT code", "energy_above_hull_meV_per_atom": 20, "magnetic_order": "none"}, "notes_on_the_results": {"notes": ["The highest energy at which Cs 5p holds most of the states is −8.73 eV, and the next band begins 3.00 eV above that."]}, "run_times": {"this_property": ["Our DFT code, r²SCAN+rVV10 single point with density of states (8 atoms, 100 k-points, 648-point k-mesh for the density of states): 39 s on 16 vCPUs (Intel Xeon)."]}}